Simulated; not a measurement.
{"formula": "Tl2Sr3I8", "space_group": "C2/m", "property": "Bader charges", "method": {"name": "r²SCAN+rVV10, with Bader's analysis of the density", "program": "our DFT code", "known_error": "In our tests on over 100 crystals, our DFT code's and VASP's mean charges of an element differed by 0.01 e in the median, and by about 0.3 e at most, in perchlorates, where our DFT code's match a calculation with all the electrons."}, "notes": ["A Bader charge is not an oxidation state: in a salt it's usually smaller, and in an alloy it also counts how the atoms share the space.", "Our own script averages the atoms' charges, and gives any maximum of the density on a bond between two like atoms of a non-metal or metalloid to those atoms.", "The values leave out spin–orbit coupling.", "The remaining notes are on the crystal's structure and ground state.", "Without spin–orbit coupling, the gap in r²SCAN+rVV10 of a halide of Tl or Pb is typically about 10% too narrow.", "With spin–orbit coupling a gap in r²SCAN+rVV10 is usually too narrow, so it needn't be nearer the real one than the gap without."], "values": {"mean_charges_e": {"Tl": 0.65, "Sr": 1.54, "I": -0.74}, "mean_basin_volumes_Å3": {"Tl": 34.7, "Sr": 20.4, "I": 56.2}}, "structure": {"cell": {"a": 17.141, "b": 9.405, "c": 8.138, "beta": 108.31}, "sites": [["Tl", "4i", 0.2606, 0, 0.8394], ["Sr", "2a", 0, 0, 0], ["Sr", "4h", 0, 0.2598, 0.5], ["I", "4i", 0.112, 0, 0.4103], ["I", "4i", 0.379, 0, 0.5659], ["I", "8j", 0.1146, 0.2414, 0.9053]], "relaxed_in": "r²SCAN+rVV10", "starting_structure": "a calculated one from the Alexandria database"}, "ground_state": {"method": "r²SCAN+rVV10", "program": "our DFT code", "energy_above_hull_meV_per_atom": 56, "magnetic_order": "none"}, "notes_on_the_results": {"notes": ["The basins leave out 7% of the cell, where the density is under 0.001 electrons per bohr³."]}, "run_times": {"this_property": ["Our DFT code, r²SCAN+rVV10 single point with Bader charges (13 atoms, 72 k-points): 23 s on 16 vCPUs (Intel Xeon)."]}}